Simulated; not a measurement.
{"formula": "Sr2GeO4", "space_group": "P2_1/c", "property": "vacancy", "of": {"defect": "Sr vacancy", "charge": 0}, "method": {"name": "r²SCAN supercell, relaxed in a fixed cell", "program": "dft", "known_error": "In 25 pure metals the vacancy's energy was 0.3 eV from the measured one on average and up to 1.1 eV off, and five vacancies other than O's in compounds with a gap were 0.2 to 1.1 eV too low; no alloy or metallic compound was checked, and of magnetic compounds only two oxides, whose O vacancies were 0.3 and 0.9 eV too high."}, "notes": ["Those differ slightly, which adds to the error of any difference between the runs, and can by itself fail a check.", "Only the neutral defect was calculated, though in a crystal with a gap a charged one may cost less.", "An element's sites are numbered in the order in which the structure lists them.", "The remaining notes are on the crystal's structure and ground state.", "The gap in r²SCAN is typically 20 to 30% too narrow, by our tests."], "values": {"formation_energy_with_its_atom_put_in_its_element_eV": null, "element_as": null, "change_of_net_moment_muB": null}, "structure": {"cell": {"a": 5.843, "b": 7.218, "c": 11.095, "beta": 116.92}, "sites": [["Sr", "4e", 0.0193, 0.0028, 0.3002], ["Sr", "4e", 0.2994, 0.6535, 0.571], ["Ge", "4e", 0.347, 0.217, 0.5821], ["O", "4e", 0.1437, 0.1693, 0.1379], ["O", "4e", 0.2653, 0.1709, 0.9253], ["O", "4e", 0.2754, 0.5176, 0.061], ["O", "4e", 0.3268, 0.7472, 0.3081]], "relaxed_in": "r²SCAN", "starting_structure": "a calculated one from the Materials Project"}, "ground_state": {"method": "r²SCAN", "program": "dft", "energy_above_hull_meV_per_atom": 0, "magnetic_order": "none"}, "notes_on_the_results": {"notes": ["Its energy isn't settled. It changes the moments of atoms over 5.1 Å away by up to 0.3 μB, so either its own holes or electrons have settled far from it, or the whole supercell has turned magnetic. In a supercell of 112 atoms that repeats every 12.3 Å, the calculation gave 9.05 eV for the vacancy on Sr2, against fcc Sr (space group Fm-3m, ferromagnetic in r²SCAN, unlike the real metal; the moments lower that metal by about 8 meV per Sr atom). The cell's net moment changed by 2.00 μB. A lone vacancy's energy in this crystal may be very different, so nothing here counts as a value. A learned potential (PET-OMat) gave DFT its first guess. Eight further starting structures for DFT had a new bond between two of the vacancy's anions. Those gave no clearly lower form."]}, "run_times": {"this_property": ["The learned potential PET-OMat, relaxations of a supercell with a vacancy (111 atoms, 2 defect positions): 1.7 min on 16 vCPUs (Intel Xeon).", "r²SCAN relaxation in a fixed cell, 18 runs (4 k-points): from 57 s (111 atoms, 5 steps) to 4.0 min (111 atoms, spin-polarised, 12 steps) on 16 vCPUs (AMD EPYC), summing to 37 min.", "r²SCAN single point, 30 runs: from 10 s (28 atoms, 48 k-points) to 2.3 min (111 atoms, 4 k-points, spin-polarised) on 16 vCPUs, summing to 35 min.", "r²SCAN single point (28 atoms, 16 k-points): 17 s on 4 vCPUs (AMD EPYC).", "r²SCAN single point, 10 runs (111 atoms, 4 k-points, spin-polarised): 3.0 to 6.3 min each on 16 vCPUs (AMD EPYC), summing to 41 min.", "Together these used 30 vCPU-hours.", "Its runs, timed or not, include those on the perfect crystal, but not any shared ones behind its element's energy."]}}